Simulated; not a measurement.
{"subject": "Diffusion of one Cu adatom on Os(0001)", "series": ["Adatoms on Os(0001), in which the adatom changes", "Cu adatoms on metals' close-packed faces, in which the substrate's metal changes"], "substrate": "The cell has Os₆₄ and one adatom, in 10.92 × 10.92 Å at 60°, and is 22.0 Å high. It was cut from the hcp crystal (a = 2.731 Å in r²SCAN+rVV10, and r²SCAN+rVV10's c/a of 1.578), with close-packed rows along x, and its lowest 32 atoms are held. The clean slab was relaxed in each semilocal method, also from one random shake, which found nothing lower by over 0.02 eV. No other reconstruction was tried, whatever the real face does.", "method": {"r²SCAN+rVV10": "Plane-wave PAW in the DFT code, with a cutoff of 570 eV (the middle of a smooth one), 3 × 3 k-points centred on Γ, Gaussian smearing of 0.15 eV extrapolated to zero, and a dipole correction. Sites and saddles were run without spin, unless a test of each found a lower magnetic state. Each site and saddle is converged to 0.03 eV/Å on DFT's own forces, and each saddle's DFT curvature along its path is negative or nearly zero, unless a doubt says otherwise. Forces had an SCF tolerance of 1e-6 eV an atom, which is looser than the default. Each energy had the default, and the program's search for lower electronic states.", "PBEsol": "Converged in the same way at its own lattice constant (-0.1%), with a cutoff of 420 eV. Its points began at r²SCAN+rVV10's, and it had no search of its own for other sites or paths.", "RPBE": "Converged in the same way at its own lattice constant (+1.2%), with a cutoff of 420 eV. Its points began at r²SCAN+rVV10's, and it had no search of its own for other sites or paths.", "search": "The learned potential PET-MAD-S v1.6.0, corrected to this case's 12 r²SCAN+rVV10 points, proposed the structures. From 6 unlike places it found 2 sites and traced 2 paths between sites, and 4 exchanges with one surface atom, of which DFT followed the lowest if it came within about 0.6 eV of the hops. Every energy here is DFT's, but which sites a saddle joins, and the stability of each point in other directions, rest on that corrected potential. An exchange that DFT didn't follow can still end far below the adatom's lowest site.", "left_out": "The energies have no zero-point or thermal part, and no spin–orbit coupling. The cell is neutral, and the surface has no defects but those named."}, "known_errors": ["Against 87 measured barriers on flat faces, mostly of metals, r²SCAN+rVV10's median error is 26% (0.08 eV), more often too high than too low, which misses our mark of 20%. Between cases that share an adatom or a substrate and differ by over 0.1 eV, it has the right order in 169 of 186 pairs, with a mean error of 47% of the mean difference. The measurements have errors too, and those of different laboratories sometimes differ severalfold. On the 67 that all three have, the median errors are 25% in r²SCAN+rVV10, 26% in PBEsol and 19% in RPBE.", "Against 26 measured adsorption energies of metal atoms, nearly all on metals, r²SCAN+rVV10's median error is 26% (0.53 eV; always guessing the measured median gives 15%), and it binds too strongly in 21. That misses our mark of 10%.", "A harder search from other starts, begun on another potential, was made for 24 random cases of this sort. It changed none of 31 barriers by over 0.03 eV, and 2 more had a value in only one of the searches. Rearranged structures are only met by chance, and it met one over 0.1 eV below the usual search's lowest in 1 of those cases. In one its lowest site was 1.6 eV (20%) higher.", "In 15 random cases on flat metals, two more layers with a finer k-mesh and more vacuum changed barriers by a mean of 0.01 eV (2% of their mean size) and at most 0.03 eV, and adsorption energies by a mean of 0.04 eV (1% or less of their mean size) and at most 0.14 eV. In 1 case the larger cell gave no barrier. In one more the two cells' lowest sites were unlike structures, 2.8 eV apart.", "In 11 random cases on flat metals, a wider cell changed barriers by a mean of 0.01 eV (3% of their mean size) and at most 0.07 eV, and adsorption energies by a mean of 0.04 eV (1% of their mean size) and at most 0.11 eV. In one more the two cells' lowest sites were unlike structures, 1.1 eV apart."], "meanings": "An adsorption energy is from the clean slab and the free atom, and is negative where the atom binds. A barrier for hopping is the highest saddle on the lowest route that was found from the adatom's lowest site to a copy of it, less that site's energy. A structure counts as rearranged, and not as a site, if an atom of the slab has left its place, or if the adatom lies over 2 Å below where it would touch the slab from above (by covalent radii).", "energies_eV": {"barrier for hopping, in the easiest direction": {"r²SCAN+rVV10": 0.166, "PBEsol": 0.166, "RPBE": 0.133}, "adsorption energy": {"r²SCAN+rVV10": -3.859, "PBEsol": -3.816, "RPBE": -2.98}}, "agreement_between_methods": ["The barrier for hopping spans 0.033 eV among these 3 methods, or 21% of their mean size.", "The adsorption energy spans 0.879 eV among these 3 methods, or 25% of their mean size.", "They agree on the sign of each energy that more than one of them gives."], "rates_per_second": {"about": "At 25, 100, 250 and 400 °C, for crossing one copy of that saddle from the site that its barrier counts from, by transition-state theory with no tunnelling or recrossing. Every method takes r²SCAN+rVV10's prefactors, which treat the adatom alone, on a held slab, as a quantum harmonic oscillator. The prefactors haven't been checked against measurements, and an error of 0.1 eV in a barrier changes a rate 49-fold at 25 °C and 5.6-fold at 400 °C.", "hopping, in the easiest direction": {"prefactor": "2.3e12, 2.3e12, 2.3e12, 2.3e12 (from vibrations of 2.9, 2.9 and 6.0 THz at the site, and 3.6 and 6.2 THz across the saddle)", "note": "The barrier is under 3 kT from 250 °C in RPBE, and from 400 °C in r²SCAN+rVV10 and PBEsol. The motion is then no longer by separate hops, and the rate is only a scale.", "r²SCAN+rVV10": "3.6e9, 1.3e10, 5.8e10, 1.3e11", "PBEsol": "3.6e9, 1.3e10, 5.8e10, 1.3e11", "RPBE": "1.3e10, 3.7e10, 1.2e11, 2.3e11", "fastest_over_slowest": "3.6, 2.8, 2.1, 1.8"}}, "routes_in_r²SCAN+rVV10": {"barrier for hopping, in the easiest direction": "Routes of this height span the whole plane. On the corrected potential one of them has 2 moves, of 1.6 and 1.6 Å, and advances by (1.4, -2.4) Å."}, "sites_and_saddles_in_r²SCAN+rVV10": {"lowest site": {"place": "an hcp hollow (above an atom of the second layer)", "nearest_neighbours_A": "1 Os at 2.50, 2 Os at 2.51", "height_over_the_clean_slab's_outermost_atom_A": 1.91, "most_displaced_atom_of_the_slab": "Os, by 0.06 Å", "adatom's_Bader_charge_e": 0.15, "adatom's_Hirshfeld_moment_muB": 0.0, "change_in_the_work_function_eV": -0.45, "atoms_around_the_adatom_A": "Cu 0.00 0.00 0.00; Os 0.00 1.64 -1.90; Os 1.42 -0.82 -1.90; Os -1.42 -0.82 -1.90; Os -2.74 1.58 -1.91; Os 2.74 1.58 -1.91; Os 0.00 -3.16 -1.91; Os 0.00 0.00 -4.00"}, "saddle of the hop": {"energy_over_the_lowest_site_eV": 0.166, "place": "a bridge", "nearest_neighbours_A": "2 Os at 2.44", "height_over_the_clean_slab's_outermost_atom_A": 1.99, "most_displaced_atom_of_the_slab": "Os, by 0.06 Å", "adatom's_Bader_charge_e": 0.16, "adatom's_Hirshfeld_moment_muB": 0.0, "change_in_the_work_function_eV": -0.5, "adatom's_rough_share_of_the_motion_along_the_path": 0.99, "atoms_around_the_adatom_A": "Cu 0.00 0.00 0.00; Os -0.75 1.21 -1.98; Os 0.68 -1.25 -1.98; Os 2.00 1.15 -1.97; Os -2.09 -1.20 -1.97; Os 3.38 -1.21 -1.99; Os 0.64 3.53 -1.99; Os -0.73 -3.58 -1.99; Os -3.47 1.16 -1.99; Os -0.72 -0.42 -4.08"}, "other site 1": {"energy_over_the_lowest_site_eV": 0.053, "place": "an fcc hollow (above no atom of the second layer)", "nearest_neighbours_A": "2 Os at 2.52, 1 Os at 2.53", "height_over_the_clean_slab's_outermost_atom_A": 1.96, "most_displaced_atom_of_the_slab": "Os, by 0.04 Å", "adatom's_Bader_charge_e": 0.16, "adatom's_Hirshfeld_moment_muB": 0.0, "change_in_the_work_function_eV": -0.49, "atoms_around_the_adatom_A": "Cu 0.00 0.00 0.00; Os 1.40 0.81 -1.94; Os 0.00 -1.61 -1.94; Os -1.40 0.81 -1.94; Os 2.73 -1.58 -1.96; Os 0.00 3.16 -1.96; Os -2.74 -1.58 -1.96"}}, "clean_surface": {"work_function_eV": {"r²SCAN+rVV10": 5.48, "PBEsol": 5.47, "RPBE": 5.2}, "top_layer's_d_band_centre_from_the_Fermi_level_eV": {"r²SCAN+rVV10": {"Os": -1.7}}}, "free_atom": {"moment_muB": {"r²SCAN+rVV10": 1.0, "PBEsol": 1.0, "RPBE": 1.0}}, "run_times": ["r²SCAN+rVV10 relaxation of a bulk metal in the DFT code (2 atoms): 18 s on 8 vCPUs (AMD EPYC).", "r²SCAN+rVV10 relaxation of a clean slab (64 atoms): 483 s on 16 vCPUs (AMD EPYC).", "search for sites and paths on the learned potential PET-MAD-S v1.6.0 (65 atoms): 176 s on 8 vCPUs (AMD EPYC).", "r²SCAN+rVV10 single points that steer the search in the DFT code, 2 runs (65 atoms): 75 to 849 s each on 16 vCPUs (AMD EPYC, Intel Xeon).", "search for sites and paths on the learned potential PET-MAD-S v1.6.0, corrected to the DFT points so far, 2 runs (65 atoms): 218 to 257 s each on 8 vCPUs (AMD EPYC).", "r²SCAN+rVV10 points that settle a minimum, and its search for lower states, in the DFT code, 2 runs (65 atoms): 617 to 664 s each on 16 vCPUs (AMD EPYC).", "r²SCAN+rVV10 points that settle a saddle, and its search for lower states, in the DFT code (65 atoms): 1,152 s on 16 vCPUs (AMD EPYC).", "r²SCAN+rVV10 single point of a clean slab, with the search for lower states, in the DFT code (64 atoms): 1,715 s on 16 vCPUs (Intel Xeon).", "r²SCAN+rVV10 states of a free atom in the DFT code (1 atoms): 40 s on 8 vCPUs (AMD EPYC).", "r²SCAN+rVV10 single points for the adatom's vibrations in the DFT code, 2 runs (65 atoms): 523 to 904 s each on 16 vCPUs (AMD EPYC 9755, Intel Xeon Platinum 8175M).", "PBEsol relaxation of a bulk metal in the DFT code (2 atoms): 9 s on 8 vCPUs (AMD EPYC).", "PBEsol relaxation of a clean slab, 2 runs (64 atoms): 23 to 319 s each on 16 vCPUs (AMD EPYC).", "PBEsol single point of a clean slab, with the search for lower states, in the DFT code (64 atoms): 318 s on 16 vCPUs (AMD EPYC).", "PBEsol states of a free atom in the DFT code (1 atoms): 11 s on 8 vCPUs (AMD EPYC).", "PBEsol points that settle a minimum, and its search for lower states, in the DFT code, 2 runs (65 atoms): 393 to 399 s each on 16 vCPUs (Intel Xeon).", "PBEsol points that settle a saddle, and its search for lower states, in the DFT code (65 atoms): 586 s on 16 vCPUs (Intel Xeon).", "RPBE relaxation of a bulk metal in the DFT code (2 atoms): 9 s on 8 vCPUs (AMD EPYC).", "RPBE relaxation of a clean slab, 2 runs (64 atoms): 32 to 323 s each on 16 vCPUs (AMD EPYC).", "RPBE single point of a clean slab, with the search for lower states, in the DFT code (64 atoms): 361 s on 16 vCPUs (AMD EPYC).", "RPBE states of a free atom in the DFT code (1 atoms): 11 s on 8 vCPUs (AMD EPYC).", "RPBE points that settle a minimum, and its search for lower states, in the DFT code, 2 runs (65 atoms): 246 to 343 s each on 16 vCPUs (AMD EPYC, Intel Xeon).", "RPBE points that settle a saddle, and its search for lower states, in the DFT code (65 atoms): 640 s on 16 vCPUs (Intel Xeon)."]}